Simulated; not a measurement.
{"formula": "Ca5Mg6", "space_group": "C2/m", "property": "plasma frequency and Fermi velocity", "method": {"name": "r²SCAN", "program": "The DFT code and BoltzTraP2 26.3.1", "known_error": "In our tests on 28 metals, its plasma frequencies missed the measured ones by 13% in the median and were mostly too high, most of all in the magnets Fe and FeSn, at 1.7 and 2.6 times the measured."}, "notes": ["BoltzTraP2 interpolated the bands from 3597 irreducible k-points. The sums over the Fermi surface are at 300 K, without spin–orbit coupling. The plasma frequency is Drude's, unscreened. All electrons are taken to have one mean free path λ, which isn't calculated. Correlations that make electrons heavier are left out."], "structure": {"cell": {"a": 18.504, "b": 5.535, "c": 6.583, "beta": 90.78}, "sites": [["Ca", "2a", 0, 0, 0], ["Ca", "4i", 0.2615, 0, 0.3246], ["Ca", "4i", 0.3706, 0, 0.8267], ["Mg", "4i", 0.084, 0, 0.4801], ["Mg", "4i", 0.1759, 0, 0.8706], ["Mg", "4i", 0.4477, 0, 0.3087]], "relaxed_in": "r²SCAN", "starting_structure": "a calculated one from the Alexandria database"}, "values": {"plasma_frequency_eV": 3.81, "rms_fermi_velocity_1e5_m_per_s": 5.17, "resistivity_times_mean_free_path_1e-16_ohm_m2": 19.4, "lowest_plasma_frequency_eV": 3.63, "highest_plasma_frequency_eV": 3.98, "resistivity_times_mean_free_path_along_best_axis_1e-16_ohm_m2": 17.4, "resistivity_times_mean_free_path_along_worst_axis_1e-16_ohm_m2": 21.0}, "ground_state": {"method": "r²SCAN", "program": "dft", "energy_above_hull_meV_per_atom": 66, "magnetic_order": "none"}, "notes_on_the_results": {"notes": ["The plasma frequency is 3.98 eV at 34° from the normal to the ab plane, 3.81 at 14° from [10−1] and 3.63 along b, with a root mean square of 3.81. On their own k-mesh, these sums have 0.64 states per eV and atom at the Fermi level.", "The resistivity times λ is 17.4 × 10⁻¹⁶ Ω m² at 7° from the normal to the ab plane, 20.3 at 7° from a and 21.0 along b, with a harmonic mean of 19.4."]}, "run_times": {"this_property": ["r²SCAN single point with band energies, 10 runs (11 atoms, 144 k-points): from 6 s (bands at 65 k-points) to 65 s (bands at 1,798 k-points) on 16 vCPUs (AMD EPYC), summing to 4.5 min.", "BoltzTraP2, band interpolation and Boltzmann transport, 4 runs (11 atoms): from 5 s (7 bands, 65 irreducible k-points) to 12 s (8 bands, 1,274 irreducible k-points) on 4 vCPUs (AMD EPYC), summing to 29 s.", "BoltzTraP2, band interpolation and Boltzmann transport (11 atoms, 8 bands, 3,597 irreducible k-points): 38 s on 32 vCPUs (AMD EPYC).", "Together these used 94 vCPU-minutes."]}}